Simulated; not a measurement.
{"formula": "SrMoO4", "space_group": "Cmcm", "property": "Seebeck coefficient against doping and temperature", "of": {"carriers": "holes"}, "method": {"name": "Boltzmann equation at a constant relaxation time, on HSE06's bands with spin–orbit coupling, as our own script fitted them to its levels and r²SCAN's", "program": "The DFT code and BoltzTraP2 26.3.1", "known_error": "In our only tests with gaps over 1 eV in r²SCAN, on three oxides and TiCoSb, whose gaps reach 2.2 eV, it fell short of all 14 measured coefficients, typically by a third."}, "notes": ["BoltzTraP2 interpolated the bands from 116 k-points that symmetry leaves distinct, and misses further points near the edges by about 3 meV.", "Each mass is that of one parabolic band with as many holes and the same conductivity or Seebeck coefficient.", "The values without an axis are for grains of all orientations side by side.", "While one sign of carrier conducts, the coefficient depends on how the relaxation time changes with energy, and not on its length. The second set of values has scattering in proportion to the density of states, which in doped crystals missed measurements by more, nearly always falling short, and sometimes had the wrong sign.", "Doping only moves the Fermi level in the static crystal's bands, which is crude at 10²¹ per cm³. Phonon drag and polarons are left out, and whether the crystal can be so doped or so heated isn't calculated.", "The remaining notes are on the crystal's structure and ground state.", "In a wide-gap oxide of Ti, V, Nb, Ta, Mo or W, the gap in r²SCAN is typically 0 to 15% below the measured edge of absorption, by our tests."], "caution": "Some of these results are doubtful; see the notes after them.", "values": {"net_doping_per_cm3": [1e+18, 1e+19, 1e+20, 1e+21], "seebeck_coefficient_microvolt_per_K": {"300 K": [708, 510, 315, 146], "600 K": [814, 616, 418, 229], "900 K": [863, 665, 467, 272]}, "seebeck_coefficient_with_scattering_by_density_of_states_microvolt_per_K": {"300 K": [645, 447, 252, 82], "600 K": [743, 545, 348, 164], "900 K": [806, 607, 410, 220]}, "seebeck_coefficient_by_axis_microvolt_per_K": {"a": {"300 K": [699, 501, 306, 136], "600 K": [806, 608, 411, 223], "900 K": [860, 662, 464, 270]}, "b": {"300 K": [709, 511, 315, 142], "600 K": [814, 615, 418, 229], "900 K": [864, 666, 468, 273]}, "c": {"300 K": [737, 540, 345, 183], "600 K": [833, 635, 437, 242], "900 K": [869, 671, 472, 274]}}, "conductivity_over_relaxation_time_1e18_per_ohm_m_s": {"300 K": [0.0064, 0.064, 0.63, 6.0], "600 K": [0.0056, 0.056, 0.55, 5.4], "900 K": [0.0049, 0.049, 0.49, 4.7]}, "conductivity_over_relaxation_time_by_axis_1e18_per_ohm_m_s": {"a": {"300 K": [0.0091, 0.091, 0.9, 8.1], "600 K": [0.0074, 0.074, 0.73, 6.9], "900 K": [0.0063, 0.063, 0.63, 6.1]}, "b": {"300 K": [0.0074, 0.073, 0.73, 7.0], "600 K": [0.0064, 0.064, 0.64, 6.1], "900 K": [0.0056, 0.056, 0.56, 5.5]}, "c": {"300 K": [0.0027, 0.027, 0.27, 3.0], "600 K": [0.0029, 0.029, 0.29, 3.0], "900 K": [0.0027, 0.027, 0.27, 2.7]}}, "fermi_level_below_the_valence_band_top_eV": {"300 K": [-0.15, -0.09, -0.03, 0.06], "600 K": [-0.36, -0.24, -0.12, 0.01], "900 K": [-0.59, -0.41, -0.23, -0.05]}, "conductivity_mass_in_electron_masses": {"300 K": [4.4, 4.4, 4.5, 4.7], "600 K": [5.1, 5.1, 5.1, 5.3], "900 K": [5.8, 5.8, 5.8, 6.0]}, "seebeck_mass_in_electron_masses": {"300 K": [5.3, 5.3, 5.3, 5.9], "600 K": [6.0, 6.0, 6.0, 6.1], "900 K": [5.8, 5.8, 5.8, 5.8]}, "highest_power_factor_over_relaxation_time_1e10_W_per_m_K2_s": {"300 K": 13, "600 K": 28, "900 K": 35}, "doping_at_that_power_factor_per_cm3": {"300 K": 1e+21, "600 K": 1e+21, "900 K": 1e+21}, "seebeck_coefficient_at_that_power_factor_microvolt_per_K": {"300 K": 146, "600 K": 229, "900 K": 272}, "gap_of_these_bands_eV": 5.45}, "structure": {"cell": {"a": 7.632, "b": 6.79, "c": 7.669}, "sites": [["Sr", "4c", 0, 0.1236, 0.25], ["Mo", "4c", 0, 0.6313, 0.25], ["O", "8f", 0, 0.2106, 0.5669], ["O", "8g", 0.1847, 0.474, 0.25]], "relaxed_in": "r²SCAN", "starting_structure": "a calculated one from the Open Quantum Materials Database"}, "ground_state": {"method": "r²SCAN", "program": "dft", "energy_above_hull_meV_per_atom": 64, "magnetic_order": "none"}, "notes_on_the_results": {"notes": ["The bands are r²SCAN's, corrected by a fit to HSE06's own levels at 42 k-points. Near the edges the fit misses a point that is left out of it by about 2 meV, on average.", "The bands have a gap of 5.45 eV, against a gap of 4.38 eV in r²SCAN with spin–orbit coupling.", "Within 0.3 eV of their top, the valence bands have maxima at the zone-boundary point k = (1, 0, 0) (one valley), at the zone-boundary point k = (1, 0, 0.5) (one valley, 0.06 eV lower), at the zone-boundary point k = (1, 0, 0) (one valley, 0.14 eV lower), at a point near k = (0.19, 0.69, 0) (2 valleys, 0.16 eV lower) and further off at other points. Here k is in the reciprocal axes of the conventional cell. Valleys with a barrier of under 15 meV between them count as one.", "The highest power factor is sought among the dopings of 10¹⁷ to 10²¹ per cm³ that give the coefficient the carriers' own sign, and leave the Fermi level within 0.5 eV of the gap. At 300, 600 and 900 K it is still rising at one of those limits.", "The remaining notes are on the crystal's structure and ground state.", "The crystal lies 64 meV per atom above another structure of this formula, one from the Materials Project in space group I4_1/a."]}, "run_times": {"this_property": ["r²SCAN+SOC single point with band energies, 4 runs (12 atoms, 63 k-points): from 9 s (bands at 12 k-points) to 19 s (bands at 74 k-points) on 16 vCPUs (AMD EPYC), summing to 58 s.", "Gaussian-process model of a hybrid's correction to the bands, 3 runs: 1 to 2 s each on 4 vCPUs (AMD EPYC), summing to 5 s.", "HSE06+SOC single point with band energies, 2 runs (12 atoms, 32 k-points, light settings): 56 s (bands at 12 k-points) and 88 s (bands at 18 k-points) on 16 vCPUs (AMD EPYC).", "BoltzTraP2, band interpolation and Boltzmann transport (12 atoms, 15 bands, 116 irreducible k-points): 6 s on 4 vCPUs (AMD EPYC).", "BoltzTraP2, band interpolation and search for valleys (12 atoms, 15 bands, 116 irreducible k-points): 2 s on 4 vCPUs (AMD EPYC).", "Together these used 55 vCPU-minutes."]}}